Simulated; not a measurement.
{"formula": "Ca2Ir3PtSn4", "space_group": "P-4m2", "property": "plasma frequency and Fermi velocity", "method": {"name": "r²SCAN", "program": "The DFT code and BoltzTraP2 26.3.1", "known_error": "In our tests on 28 metals, its plasma frequencies missed the measured ones by 13% in the median and were mostly too high, most of all in the magnets Fe and FeSn, at 1.7 and 2.6 times the measured."}, "notes": ["BoltzTraP2 interpolated the bands from 594 irreducible k-points. The sums over the Fermi surface are at 300 K, without spin–orbit coupling. The plasma frequency is Drude's, unscreened. All electrons are taken to have one mean free path λ, which isn't calculated. Correlations that make electrons heavier are left out."], "values": {"plasma_frequency_eV": 3.58, "rms_fermi_velocity_1e5_m_per_s": 4.33, "resistivity_times_mean_free_path_1e-16_ohm_m2": 18.1, "lowest_plasma_frequency_eV": 2.36, "highest_plasma_frequency_eV": 4.06, "resistivity_times_mean_free_path_along_best_axis_1e-16_ohm_m2": 14.4, "resistivity_times_mean_free_path_along_worst_axis_1e-16_ohm_m2": 37.6}, "structure": {"cell": {"a": 4.38, "c": 11.207}, "sites": [["Ca", "2g", 0, 0.5, 0.2494], ["Ir", "1a", 0, 0, 0], ["Ir", "2g", 0, 0.5, 0.6342], ["Pt", "1b", 0.5, 0.5, 0], ["Sn", "1c", 0.5, 0.5, 0.5], ["Sn", "1d", 0, 0, 0.5], ["Sn", "2g", 0, 0.5, 0.8657]], "relaxed_in": "r²SCAN", "starting_structure": "a calculated one from the Alexandria database"}, "ground_state": {"method": "r²SCAN", "program": "dft", "energy_above_hull_meV_per_atom": 75, "magnetic_order": "none"}, "notes_on_the_results": {"notes": ["The plasma frequency is 4.06 eV in the ab plane and 2.36 along c, with a root mean square of 3.58. On their own k-mesh, these sums have 0.56 states per eV and atom at the Fermi level.", "The resistivity times λ is 14.4 × 10⁻¹⁶ Ω m² in the ab plane and 37.6 along c, with a harmonic mean of 18.1."]}, "run_times": {"this_property": ["r²SCAN single point with band energies (10 atoms, 200 k-points, bands at 50 k-points): 54 s on 4 vCPUs (AMD EPYC).", "r²SCAN single point with band energies, 6 runs (10 atoms, 200 k-points): from 16 s (bands at 105 k-points) to 40 s (bands at 594 k-points) on 16 vCPUs (AMD EPYC), summing to 3.1 min.", "BoltzTraP2, band interpolation and Boltzmann transport, 4 runs (10 atoms): from 3 s (8 bands, 50 irreducible k-points) to 7 s (10 bands, 594 irreducible k-points) on 4 vCPUs (AMD EPYC), summing to 18 s.", "Together these used 55 vCPU-minutes."]}}